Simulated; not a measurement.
{"series": "CH3NC(CH2)NCH2* → CH3NCCH2* + CH2N*, on the clean faces of conductors", "what_changes": "the face", "about": "These values are gathered from the members' own records, and the series may have further members that aren't given here. A pair of members is compared in the methods that have both. The methods disagree on it if two put it in opposite orders, each by more than any stated margin, and it's otherwise too close to tell if one is within that margin. Signs are counted likewise. A percentage is null where the mean size is within the margin. Agreement between methods doesn't show that they're right.", "quantities": [{"quantity": "the reaction's energy, in eV", "methods_and_checks": ["Plane-wave PAW DFT. rev-vdW-DF2 made the structures and vibrations, from starts that learned potentials proposed, and r²SCAN+rVV10, optB88-vdW and RPBE are single points on those structures. optB88-vdW is close kin to rev-vdW-DF2, so their agreement shows little, and RPBE has no dispersion, so it binds large fragments too weakly. A star marks what is adsorbed. Each fragment is alone in its cell on a clean face, where a film that grows is crowded and rough. Energies are electronic, with no zero-point energy unless they say so. Against 9 binding energies of H, O and small molecules on Ru, Rh and Ir, derived from measurements, the mean absolute error was 0.33 eV (29% of the mean size) in rev-vdW-DF2, 0.49 (43%) in r²SCAN+rVV10, 0.33 (29%) in optB88-vdW and 0.29 (25%) in RPBE. In rev-vdW-DF2, all of them were too strong. RPBE's error is mostly that of NH₃ and two alkanes, which it binds too weakly or not at all. In rev-vdW-DF2, 7 differences between them of over 0.2 eV (0.61 on average) were 25% off, and 100% had the right sign. So rev-vdW-DF2 missed our pass mark (0.2 eV and 25%, with differences under 50% off and 85% right in sign). Trends between faces are barely tested. No measured case had a halogen, a precursor or a large ligand, or was on Mo or a compound."], "members": [{"member": "MnP-type RhSi(011)", "rev-vdW-DF2": 0.1, "r²SCAN+rVV10": 0.05, "optB88-vdW": 0.01, "RPBE": -0.46}, {"member": "NiSi₂(111)", "rev-vdW-DF2": 0.39, "r²SCAN+rVV10": 0.45, "optB88-vdW": 0.37, "RPBE": 0.18}], "agreement": {"margin": 0.05, "all methods but RPBE": {"on_each_member's_sign": {"agree": 1, "disagree": 0, "too_close_to_tell": 1}, "on_each_pair's_order": {"agree": 1, "disagree": 0}}, "all methods": {"on_each_member's_sign": {"agree": 1, "disagree": 1}, "on_each_pair's_order": {"agree": 1, "disagree": 0}}, "r²SCAN+rVV10 against rev-vdW-DF2": {"on_each_member's_sign": {"agree": 1, "disagree": 0, "too_close_to_tell": 1}, "on_each_pair's_order": {"agree": 1, "disagree": 0}, "mean_difference": 0.005, "mean_absolute_difference_as_percent_of_the_mean_size": 22.4, "mean_absolute_difference_in_changes_between_members_as_percent_of_their_mean_size": 37.9}, "optB88-vdW against rev-vdW-DF2": {"on_each_member's_sign": {"agree": 1, "disagree": 0, "too_close_to_tell": 1}, "on_each_pair's_order": {"agree": 1, "disagree": 0}, "mean_difference": -0.055, "mean_absolute_difference_as_percent_of_the_mean_size": 22.4, "mean_absolute_difference_in_changes_between_members_as_percent_of_their_mean_size": 24.1}, "RPBE against rev-vdW-DF2": {"on_each_member's_sign": {"agree": 1, "disagree": 1}, "on_each_pair's_order": {"agree": 1, "disagree": 0}, "mean_difference": -0.385, "mean_absolute_difference_as_percent_of_the_mean_size": 157.1, "mean_absolute_difference_in_changes_between_members_as_percent_of_their_mean_size": 120.7}}}, {"quantity": "the barrier, as the rise from the reactants to the highest of them, the top and the products, in eV", "methods_and_checks": ["Plane-wave PAW DFT. rev-vdW-DF2 made the structures and vibrations, from starts that learned potentials proposed, and r²SCAN+rVV10, optB88-vdW and RPBE are single points on those structures. optB88-vdW is close kin to rev-vdW-DF2, so their agreement shows little, and RPBE has no dispersion, so it binds large fragments too weakly. A star marks what is adsorbed. Each fragment is alone in its cell on a clean face, where a film that grows is crowded and rough. Energies are electronic, with no zero-point energy unless they say so. Against 15 barriers of small molecules on Ru, Rh, Ir and NiAl, derived from measurements (three are those of functionals that match molecular beams, one of them RPBE), the mean absolute error was 0.41 eV (46% of the mean size) in rev-vdW-DF2, 0.50 (55%) in r²SCAN+rVV10, 0.35 (39%) in optB88-vdW and 0.16 (18%) in RPBE. On average rev-vdW-DF2 put the 7 from the gas 0.56 eV (77%) too low, the 5 splittings on the surface 0.29 eV (31%) too low and the 3 recombinations 0.28 eV (22%) too high. In rev-vdW-DF2, 29 differences between them of over 0.2 eV (0.87 on average) were 58% off, and 86% had the right sign. So rev-vdW-DF2 missed our pass mark (0.2 eV and 25%, with differences under 50% off and 85% right in sign). RPBE met it. Trends between faces are barely tested. No measured case had a halogen, a precursor or a large ligand, or was on Mo or a silicide."], "members": [{"member": "MnP-type RhSi(011)", "rev-vdW-DF2": 0.84, "r²SCAN+rVV10": 0.96, "optB88-vdW": 0.79, "RPBE": 0.62}, {"member": "NiSi₂(111)", "rev-vdW-DF2": 0.95, "r²SCAN+rVV10": 0.99, "optB88-vdW": 0.99, "RPBE": 0.93}], "agreement": {"margin": 0.05, "all methods but RPBE": {"on_each_member's_sign": {"agree": 2, "disagree": 0}, "on_each_pair's_order": {"agree": 0, "disagree": 0, "too_close_to_tell": 1}}, "all methods": {"on_each_member's_sign": {"agree": 2, "disagree": 0}, "on_each_pair's_order": {"agree": 0, "disagree": 0, "too_close_to_tell": 1}}, "r²SCAN+rVV10 against rev-vdW-DF2": {"on_each_member's_sign": {"agree": 2, "disagree": 0}, "on_each_pair's_order": {"agree": 0, "disagree": 0, "too_close_to_tell": 1}, "mean_difference": 0.08, "mean_absolute_difference_as_percent_of_the_mean_size": 8.9, "mean_absolute_difference_in_changes_between_members_as_percent_of_their_mean_size": 72.7}, "optB88-vdW against rev-vdW-DF2": {"on_each_member's_sign": {"agree": 2, "disagree": 0}, "on_each_pair's_order": {"agree": 1, "disagree": 0}, "mean_difference": -0.005, "mean_absolute_difference_as_percent_of_the_mean_size": 5.0, "mean_absolute_difference_in_changes_between_members_as_percent_of_their_mean_size": 81.8}, "RPBE against rev-vdW-DF2": {"on_each_member's_sign": {"agree": 2, "disagree": 0}, "on_each_pair's_order": {"agree": 1, "disagree": 0}, "mean_difference": -0.12, "mean_absolute_difference_as_percent_of_the_mean_size": 13.4, "mean_absolute_difference_in_changes_between_members_as_percent_of_their_mean_size": 181.8}}}]}